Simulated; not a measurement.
{"material": "amorphous SiO₂/largely crystalline HfO₂ with an oxide layer of 50% Nb and 50% Y", "family": "dipole layers between amorphous silica and largely crystalline hafnia", "design": {"dopant": "Nb", "codopant": "Y", "share": 50}, "added_cations_1e14_per_cm2": {"Nb": 3.63, "Y": 3.63}, "method": "Learned potentials made this structure. NEP89 quenched the two films, and PET-MAD relaxed them, and then, with every mass set to 25 u, melted the middle of the stack at 5000 K, held it at 3200 K for 4.5 ps, cooled it to 1400 K in 9 ps and then to 100 K, and relaxed it. r²SCAN at 500 eV (PAW, Γ point, dipole correction) then relaxed it for up to 12 steps, towards 0.12 eV/Å. Atoms tagged 0 stayed where the potentials put them, and those tagged 2 moved as one body. The undoped stacks' and crystalline oxides' values were calculated beforehand in the DFT code, with the same PAW files. A threshold shift is the vacuum step of a blank, which is the same stack with a layer of HfO₂, less this stack's.", "check_against_measurements": "This method missed its check: for six elements, differences between mean shifts were 0.32 V off, where 0.25 was allowed and predicting no change gives 0.44. That supports a large change's direction, and not its size. The other quantities are unchecked. No measured shift was compared for Nb. Measured with Y alone, in other stacks: −0.14 V for 0.1 nm of its oxide, and −0.22 V for 0.7 nm (Zheng et al., IEEE Transactions on Electron Devices, 2022).", "limits": "There is no silicon channel, gate metal or fixed charge, and the layer was put at the interface by hand. The potentials have no explicit long-range electrostatics. PET-MAD's energies favour large dipoles more than r²SCAN's do, so it probably exaggerates differences between layers. The slab's free faces can set its gap. The melt's height is fixed by an assumed volume for each oxide, which the added thickness mostly repeats.", "note": "This is one small glass. Its step scatters from glass to glass by 0.6 to 1.2 V, depending on the layer, so only the mean of many is a prediction. A state's shares are as the DFT code divides it among the atoms, and another division would give other shares.", "zero_of_the_shifts": "The blank only adds HfO₂ to HfO₂, which should shift nothing, yet its vacuum step lies 0.26 ± 0.05 V from that of the stack with no layer, for an unknown cause. So the zero of these shifts is unsure by about that much, and those from the blank were mostly more negative than the measured ones. This layer's mean shift is negative from the blank and positive from the stack with no layer, so the calculation doesn't show which way it moves a threshold.", "threshold_shift_of_all_cells_V": {"mean": -0.158, "standard_error": 0.061, "cells": 126, "mean_from_the_stack_with_no_layer": 0.104}, "r2SCAN": {"vacuum_step_hafnia_less_silica_eV": -0.99, "slab_gap_eV": 3.2, "highest_filled_state_shares": {"O": 0.95, "Si": 0.0, "Hf": 0.05, "Nb": 0.0, "Y": 0.0}, "lowest_empty_state_shares": {"O": 0.32, "Si": 0.02, "Hf": 0.01, "Nb": 0.63, "Y": 0.02}, "threshold_shift_V": -0.685, "largest_force_left_eV_per_angstrom": 0.087, "dopants": {"Nb": {"effective_coordination_number": 4.52, "oxygen_bond_angstrom": 1.908, "share_of_its_oxygens_on_Si": 0.37, "share_of_its_oxygens_on_Hf": 0.47}, "Y": {"effective_coordination_number": 5.5, "oxygen_bond_angstrom": 2.269, "share_of_its_oxygens_on_Si": 0.29, "share_of_its_oxygens_on_Hf": 0.67}}, "Si_O_Si_bridges": 42, "oxygens_on_one_Si": 12, "O_O_bonds": 0}, "structure_from_the_learned_potentials": {"cell_angstrom": [10.5, 10.5, 30.0], "elements": "O O O Si O O O Si Si Si O O O O Si O O O O O O O O O O Si Si O O O Si Si O Si O O Si O O O Si Si Si O Si O O Si O O O O O O O O Si O Si O O Si Si O Si O Si Si O Si O O O Hf O O Hf O O Hf O O O Hf O O Hf Hf Hf O O Hf Hf O O O Hf Hf O O O O O O O Hf O Hf Hf Hf O O O O O O O Hf O O Hf O O Hf O Hf O O O Hf Hf O Hf O O O O O O O O Hf Hf O O Nb O Nb O Nb O O Y O O Y O O O O Y O O O Y O Nb O", "tags": "100111011010110110000010100110101110001000001010011100100010110000110111221221111112122221112211212222122111121212221111221121111111212112222121111111111111111111111111", "positions_angstrom": [[6.777, 0.747, 12.311], [8.244, 7.063, 5.431], [1.873, 1.411, 7.25], [1.979, 3.347, 11.596], [1.001, 6.962, 13.116], [2.212, 6.368, 10.496], [1.326, 9.439, 7.519], [6.969, 6.522, 11.025], [9.85, 2.594, 9.911], [7.905, 9.722, 8.726], [3.627, 2.409, 16.827], [9.821, 8.393, 6.709], [8.968, 9.812, 12.156], [2.385, 2.332, 12.797], [4.308, 3.884, 6.639], [1.502, 0.037, 12.599], [5.728, 3.269, 10.517], [9.495, 9.501, 9.056], [7.973, 9.884, 5.516], [5.726, 4.216, 5.916], [7.394, 2.097, 5.783], [3.8, 10.243, 7.744], [9.432, 6.723, 16.532], [7.485, 3.846, 7.832], [7.374, 5.965, 9.548], [7.238, 3.66, 6.22], [0.405, 1.994, 6.999], [0.764, 2.752, 10.699], [6.487, 5.319, 11.971], [1.698, 5.361, 7.986], [4.555, 7.785, 12.325], [2.68, 9.256, 8.367], [3.224, 3.794, 10.674], [2.024, 9.534, 11.418], [8.863, 1.508, 10.62], [7.784, 0.582, 7.845], [1.443, 4.853, 6.456], [3.001, 4.612, 5.945], [5.34, 3.326, 13.22], [8.394, 4.509, 5.441], [8.338, 4.94, 8.69], [3.43, 1.327, 7.64], [1.965, 6.646, 8.925], [0.536, 7.417, 8.982], [7.961, 0.337, 11.33], [4.382, 4.26, 8.243], [9.198, 4.093, 9.783], [0.031, 8.687, 8.112], [7.431, 8.528, 7.688], [2.33, 9.878, 9.859], [3.46, 8.948, 11.901], [5.285, 8.374, 13.609], [0.649, 3.451, 6.363], [0.347, 5.81, 5.652], [7.229, 9.93, 10.155], [4.195, 2.248, 6.552], [9.213, 5.822, 5.967], [9.158, 5.789, 7.594], [6.332, 3.716, 11.983], [9.852, 1.128, 6.119], [3.612, 6.482, 12.624], [1.254, 1.38, 13.513], [8.248, 0.815, 6.292], [3.086, 7.684, 8.306], [8.273, 8.459, 6.272], [10.147, 2.132, 8.395], [2.088, 6.202, 12.124], [4.347, 3.331, 9.616], [3.798, 1.894, 9.112], [5.79, 3.32, 14.794], [0.712, 8.584, 11.312], [5.682, 7.529, 11.124], [9.196, 1.021, 22.293], [5.272, 9.857, 22.994], [9.762, 0.753, 17.402], [3.998, 2.715, 24.192], [5.471, 6.178, 22.681], [10.239, 3.306, 18.675], [9.575, 7.923, 21.861], [5.013, 4.442, 19.83], [1.263, 2.568, 20.834], [5.468, 2.556, 20.535], [10.389, 8.416, 18.886], [2.892, 7.74, 23.938], [9.797, 4.897, 14.107], [1.104, 4.391, 22.499], [5.365, 2.645, 22.651], [7.826, 0.978, 23.83], [0.434, 6.387, 22.481], [7.272, 4.0, 15.056], [5.894, 0.858, 17.923], [1.278, 4.47, 19.915], [2.652, 4.394, 23.801], [3.452, 9.695, 24.387], [8.901, 3.618, 21.893], [7.213, 6.911, 21.661], [0.033, 2.589, 22.758], [2.112, 0.809, 20.261], [6.071, 8.126, 23.483], [6.92, 5.965, 24.179], [3.858, 4.298, 22.156], [6.386, 4.363, 22.274], [2.831, 7.958, 18.368], [8.786, 9.499, 23.792], [1.197, 8.335, 23.029], [8.624, 3.41, 19.853], [6.574, 7.237, 15.968], [3.23, 4.527, 16.967], [9.388, 10.104, 18.971], [8.047, 7.599, 23.353], [4.027, 9.779, 16.373], [9.194, 2.648, 24.311], [4.83, 5.572, 17.945], [1.521, 2.724, 24.364], [1.622, 6.149, 24.242], [1.176, 0.732, 22.823], [4.914, 4.286, 15.744], [6.7, 7.813, 19.898], [7.72, 9.57, 19.959], [9.97, 5.398, 20.317], [10.283, 9.828, 22.23], [3.925, 7.768, 22.28], [5.025, 6.344, 20.51], [6.152, 0.635, 20.014], [6.209, 0.035, 24.569], [9.915, 6.608, 18.601], [0.131, 0.152, 20.382], [8.2, 9.262, 17.337], [1.894, 6.347, 20.843], [3.197, 7.795, 20.317], [0.615, 2.118, 16.788], [2.919, 6.347, 16.048], [7.958, 4.291, 23.677], [9.441, 8.086, 14.307], [6.489, 0.916, 22.265], [6.945, 4.14, 18.963], [8.046, 1.54, 19.496], [6.719, 2.73, 24.16], [9.35, 6.024, 23.689], [3.875, 0.918, 22.316], [4.077, 6.006, 24.2], [4.158, 7.78, 17.031], [2.751, 1.114, 23.962], [5.467, 9.382, 20.926], [1.9, 1.025, 18.192], [8.994, 3.324, 13.999], [5.948, 1.754, 15.225], [3.938, 0.784, 17.551], [3.175, 4.005, 19.072], [9.759, 8.14, 12.456], [1.363, 1.204, 15.114], [7.823, 3.244, 12.46], [7.686, 0.959, 16.554], [4.026, 0.626, 19.478], [9.264, 2.498, 15.733], [5.651, 10.449, 13.883], [1.409, 3.952, 16.142], [1.578, 4.693, 12.386], [1.135, 5.589, 18.186], [7.852, 6.634, 18.701], [0.746, 6.009, 15.348], [8.387, 7.145, 11.638], [7.427, 9.872, 15.01], [2.302, 9.423, 20.813], [6.795, 5.305, 17.009], [5.465, 8.23, 18.418], [8.114, 8.231, 15.827], [10.294, 2.097, 13.263]]}, "structure_after_r2SCAN": {"cell_angstrom": [10.5, 10.5, 30.0], "elements": "O O O Si O O O Si Si Si O O O O Si O O O O O O O O O O Si Si O O O Si Si O Si O O Si O O O Si Si Si O Si O O Si O O O O O O O O Si O Si O O Si Si O Si O Si Si O Si O O O Hf O O Hf O O Hf O O O Hf O O Hf Hf Hf O O Hf Hf O O O Hf Hf O O O O O O O Hf O Hf Hf Hf O O O O O O O Hf O O Hf O O Hf O Hf O O O Hf Hf O Hf O O O O O O O O Hf Hf O O Nb O Nb O Nb O O Y O O Y O O O O Y O O O Y O Nb O", "tags": "100111011010110110000010100110101110001000001010011100100010110000110111221221111112122221112211212222122111121212221111221121111111212112222121111111111111111111111111", "positions_angstrom": [[6.834, 0.786, 12.256], [8.244, 7.063, 5.431], [1.873, 1.411, 7.25], [2.037, 3.347, 11.572], [0.932, 6.943, 13.061], [2.207, 6.344, 10.488], [1.326, 9.439, 7.519], [6.939, 6.522, 10.961], [9.885, 2.608, 9.906], [7.905, 9.722, 8.726], [3.683, 2.244, 16.496], [9.821, 8.393, 6.709], [9.018, 9.805, 12.135], [2.431, 2.295, 12.745], [4.308, 3.884, 6.639], [1.523, 0.012, 12.532], [5.825, 3.256, 10.351], [9.495, 9.501, 9.056], [7.973, 9.884, 5.516], [5.726, 4.216, 5.916], [7.394, 2.097, 5.783], [3.8, 10.243, 7.744], [8.967, 6.505, 16.334], [7.485, 3.846, 7.832], [7.362, 5.967, 9.498], [7.238, 3.66, 6.22], [0.405, 1.994, 6.999], [0.825, 2.788, 10.645], [6.456, 5.312, 11.9], [1.698, 5.361, 7.986], [4.559, 7.758, 12.23], [2.68, 9.256, 8.367], [3.312, 3.798, 10.692], [2.021, 9.501, 11.378], [8.937, 1.482, 10.595], [7.784, 0.582, 7.845], [1.443, 4.853, 6.456], [3.001, 4.612, 5.945], [5.367, 3.21, 12.975], [8.394, 4.509, 5.441], [8.338, 4.94, 8.69], [3.43, 1.327, 7.64], [1.965, 6.646, 8.925], [0.536, 7.417, 8.982], [8.024, 0.327, 11.309], [4.382, 4.26, 8.243], [9.213, 4.102, 9.777], [0.031, 8.687, 8.112], [7.431, 8.528, 7.688], [2.337, 9.889, 9.84], [3.481, 8.96, 11.869], [5.396, 8.342, 13.445], [0.649, 3.451, 6.363], [0.347, 5.81, 5.652], [7.244, 9.923, 10.157], [4.195, 2.248, 6.552], [9.213, 5.822, 5.967], [9.158, 5.789, 7.594], [6.395, 3.7, 11.816], [9.852, 1.128, 6.119], [3.589, 6.504, 12.605], [1.27, 1.348, 13.422], [8.248, 0.815, 6.292], [3.086, 7.684, 8.306], [8.273, 8.459, 6.272], [10.147, 2.132, 8.395], [2.063, 6.194, 12.122], [4.379, 3.323, 9.589], [3.798, 1.894, 9.112], [5.822, 3.249, 14.534], [0.712, 8.56, 11.27], [5.621, 7.485, 10.983], [9.036, 0.947, 21.951], [5.112, 9.784, 22.652], [9.714, 0.518, 17.061], [3.839, 2.641, 23.85], [5.312, 6.104, 22.339], [10.143, 3.133, 18.338], [9.42, 7.84, 21.497], [4.899, 4.374, 19.479], [1.089, 2.514, 20.49], [5.387, 2.502, 20.181], [10.208, 8.3, 18.575], [2.732, 7.666, 23.596], [9.824, 4.846, 13.999], [0.944, 4.317, 22.157], [5.206, 2.571, 22.309], [7.666, 0.904, 23.488], [0.274, 6.313, 22.139], [7.272, 3.968, 14.803], [5.74, 0.61, 17.615], [1.123, 4.403, 19.524], [2.492, 4.32, 23.459], [3.293, 9.621, 24.045], [8.717, 3.502, 21.556], [7.054, 6.843, 21.324], [-0.126, 2.515, 22.416], [2.051, 0.729, 20.048], [5.911, 8.052, 23.141], [6.76, 5.892, 23.837], [3.698, 4.224, 21.814], [6.226, 4.29, 21.932], [2.498, 7.722, 17.933], [8.626, 9.425, 23.45], [1.038, 8.262, 22.687], [8.516, 3.285, 19.521], [6.22, 7.254, 15.86], [3.272, 4.327, 16.596], [9.268, 9.999, 18.688], [7.887, 7.526, 23.011], [3.873, 9.613, 16.076], [9.035, 2.574, 23.969], [4.764, 5.43, 17.646], [1.361, 2.65, 24.022], [1.462, 6.075, 23.9], [1.016, 0.658, 22.481], [4.912, 4.228, 15.409], [6.471, 7.802, 19.664], [7.589, 9.501, 19.7], [9.736, 5.211, 19.963], [10.123, 9.754, 21.888], [3.766, 7.694, 21.938], [4.87, 6.22, 20.216], [6.019, 0.571, 19.687], [6.05, -0.039, 24.227], [9.566, 6.541, 18.382], [0.038, 0.06, 20.066], [7.977, 9.157, 17.123], [1.705, 6.244, 20.431], [3.101, 7.685, 19.842], [0.496, 1.999, 16.632], [2.845, 6.149, 15.76], [7.798, 4.218, 23.335], [9.311, 8.045, 14.248], [6.329, 0.843, 21.923], [6.902, 4.059, 18.617], [7.913, 1.428, 18.993], [6.56, 2.656, 23.818], [9.19, 5.95, 23.347], [3.716, 0.845, 21.974], [3.917, 5.932, 23.858], [3.985, 7.624, 16.726], [2.591, 1.04, 23.62], [5.329, 9.355, 20.634], [1.841, 0.951, 17.947], [9.017, 3.289, 13.839], [5.969, 1.713, 15.014], [3.782, 0.618, 17.263], [3.009, 3.974, 18.714], [9.75, 8.094, 12.425], [1.361, 1.096, 14.998], [7.895, 3.272, 12.264], [7.597, 0.91, 16.386], [3.923, 0.601, 19.206], [9.179, 2.439, 15.565], [5.52, 10.465, 13.655], [1.399, 3.782, 15.972], [1.62, 4.669, 12.383], [0.702, 5.546, 17.776], [7.524, 6.626, 18.47], [0.62, 5.856, 15.477], [8.336, 7.16, 11.59], [7.272, 9.837, 14.808], [2.225, 9.306, 20.384], [6.777, 5.279, 16.708], [4.914, 8.11, 18.422], [7.818, 8.189, 15.6], [10.332, 2.067, 13.133]]}, "run_times": ["melt and quench of 2 cells with the learned potential PET-MAD, 64 runs (168 atoms): 2,430 to 6,181 s each on 4 vCPUs (AMD EPYC, Intel Xeon).", "r²SCAN relaxation, 128 runs (168 atoms): 105 to 1,023 s each on 16 vCPUs (AMD EPYC, Intel Xeon).", "HSE06 single point, 4 runs (168 atoms): 433 to 1,474 s each on 16 vCPUs (AMD EPYC, Intel Xeon)."]}